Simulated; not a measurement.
{"formula": "TlAg2MoCl6", "space_group": "R-3", "property": "band gap", "method": {"name": "HSE06, without phonons or spin–orbit coupling", "program": "dft", "known_error": "In our one test on a magnet of a 4d or 5d metal HSE06's gap was about 2 eV wider than the measured one, and in 44 magnetic insulators of 3d metals it missed by 0.7 eV on average."}, "notes": ["Whether the gap is direct is judged in the zone of the magnetic cell, which is twice as large as the crystal's primitive cell and folds its bands.", "Spin–orbit coupling, which is left out, may narrow this gap.", "In our tests on 202 insulators with thallium, it took 0.15 eV off the gap in the median, and up to 1.0.", "Excitations within a partly filled d shell can absorb light far below this gap.", "An atomic sphere holds only a third to three quarters of a 4d or 5d ion's spin.", "The remaining notes are on the crystal's structure and ground state.", "r²SCAN+U+rVV10 can choose the wrong magnetic order, or give one to a crystal that really has none."], "caution": "The crystal's structure or ground state is in some doubt; see the notes after the results.", "values": {"band_gap_eV": 3.49, "gap_type": "direct", "least_direct_gap_eV": 3.49, "band_gap_with_spin_orbit_eV": null, "sizes_of_the_largest_moments_within_atomic_spheres_μB": {"Mo": 2.13}}, "structure": {"cell": {"a": 6.674, "c": 21.023}, "sites": [["Tl", "3a", 0, 0, 0], ["Ag", "6c", 0, 0, 0.162], ["Mo", "3b", 0, 0, 0.5], ["Cl", "18f", -0.0171, 0.2928, 0.5688]], "relaxed_in": "r²SCAN+U+rVV10 (U = 2.7 eV on Mo)", "starting_structure": "a calculated one from the Alexandria database"}, "ground_state": {"method": "r²SCAN+U+rVV10", "program": "dft", "energy_above_hull_meV_per_atom": 33, "band_gap_eV": 3.14, "band_gap_with_spin_orbit_eV": 2.98, "magnetic_order": "antiferromagnetic"}, "notes_on_the_results": {"notes": ["HSE06 with spin–orbit coupling isn't set up here for magnets. The change that the coupling makes in r²SCAN+U+rVV10 would leave a gap of 3.33 eV, but what it does to this partly filled shell there needn't hold in HSE06.", "The remaining notes are on the crystal's structure and ground state.", "The crystal's relaxation moved far from the starting structure.", "The gap in r²SCAN+U+rVV10 may be too narrow, but a U on Mo or W can also open a gap in a crystal that is really a metal."]}, "run_times": {"this_property": ["HSE06 single point with band energies (20 atoms, 12 k-points, bands at 6 k-points, spin-polarised): 2.0 min on 16 vCPUs (Intel Xeon).", "PBEsol+U single point (20 atoms, 6 k-points, spin-polarised): 15 s on 4 vCPUs (Intel Xeon).", "HSE06 single point (20 atoms, 12 k-points, spin-polarised): 61 s on 16 vCPUs (Intel Xeon).", "Together these used 50 vCPU-minutes."]}}